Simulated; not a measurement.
{"formula": "C2H10N2O8P2Zn2", "space_group": "C2/c", "property": "spin–orbit splittings at the band edges", "method": {"name": "r²SCAN with spin–orbit coupling", "program": "dft", "known_error": "In our tests on 11 semiconductors with no atom heavier than tellurium, r²SCAN's split-off energies were typically 5% under the measured ones (in Carrier and Wei, arXiv:cond-mat/0403409), while its gaps are usually too narrow, and its spin splittings have had only one test against measurement (Sakano et al., arXiv:1205.3005)."}, "notes": ["The bands, and so the gap, were made self-consistent with spin–orbit coupling, with no atom moved.", "The crystal has an inversion, which with time reversal keeps every level twofold, so no band's spins are split.", "The remaining notes are on the crystal's structure and ground state.", "The gap in r²SCAN+rVV10 is typically 20 to 30% too narrow, by our tests."], "structure": {"cell": {"a": 14.634, "b": 8.638, "c": 9.962, "beta": 131.78}, "sites": [["N", "8f", 0.1203, 0.208, 0.2845], ["H", "8f", 0.0735, 0.2213, 0.1474], ["H", "8f", 0.1171, 0.3127, 0.33], ["H", "8f", 0.0983, 0.0284, 0.7964], ["H", "8f", 0.1092, 0.0836, 0.455], ["H", "8f", 0.2108, 0.1843, 0.3479], ["Zn", "8f", 0.1421, 0.3965, -0.0011], ["C", "8f", 0.0689, 0.0786, 0.3154], ["P", "8f", 0.1223, 0.3219, 0.6837], ["O", "8f", 0.0121, 0.2637, 0.9369], ["O", "8f", 0.1449, 0.4476, 0.8121], ["O", "8f", 0.142, 0.3884, 0.5601], ["O", "8f", 0.207, 0.1826, 0.7824]], "relaxed_in": "r²SCAN+rVV10", "starting_structure": "a measured one from the Crystallography Open Database"}, "values": {"r²SCAN_gap_without_the_coupling_eV": 4.97, "r²SCAN_gap_with_the_coupling_eV": 4.97, "valence_top_at": "Γ", "conduction_bottom_at": "Γ", "valence_spin_splitting_meV": 0, "valence_spin_splitting_coefficient_α_eV_Å": 0, "conduction_spin_splitting_meV": 0, "conduction_spin_splitting_coefficient_α_eV_Å": 0}, "ground_state": {"method": "r²SCAN+rVV10", "program": "dft", "energy_above_hull_meV_per_atom": 47, "magnetic_order": "none"}, "notes_on_the_results": {"notes": ["Without the coupling, neither edge is a threefold level that lies clear of the other bands, so no split-off energy is given."]}, "run_times": {"this_property": ["r²SCAN single point, 2 runs (52 atoms): 13 s (24 k-points) and 17 s (96 k-points) on 16 vCPUs.", "r²SCAN single point with band energies, 2 runs (52 atoms, 24 k-points): 9 s (bands at 5 k-points) and 24 s (bands at 73 k-points) on 16 vCPUs (AMD EPYC).", "r²SCAN+SOC single point with band energies (52 atoms, 24 k-points, with a search for the band edges over many further k-points): 32 s on 16 vCPUs (AMD EPYC).", "Together these used 25 vCPU-minutes."]}}